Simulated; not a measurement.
{"formula": "LaMo(PO4)2", "space_group": "P-3m1", "property": "electronic permittivity and Born charges", "method": {"name": "HSE06 perturbation theory, with the ions held, on the structure from r²SCAN+U (U = 2.7 eV on Mo), in its magnetic order and averaged over that order's domains", "program": "dft", "known_error": "In our tests of HSE06 on 15 magnetic insulators, beside four in which it gave no value or didn't finish, the electronic permittivity was typically 6% from the measured one, and no crystal's mean error was much over 10%, except in two compounds of Eu, whose values were 20 and 51% too high, but no tested crystal had a moment on a 4d or 5d metal."}, "notes": ["The indices and the reflectance, at normal incidence, hold well below the gap and above the vibrations, and the polarisability is by Clausius and Mossotti's relation. A single permittivity is a mean over directions, and the single index and the reflectance follow from the mean electronic permittivity. The principal indices are listed lowest first, and the birefringence is their spread.", "Tensors have x along a and y in the plane of a and b, and a Born tensor is that of the atom at its site's listed position, with a row for each direction of the field. An element's sites are numbered in the structure's order.", "The remaining notes are on the crystal's structure and ground state.", "A non-collinear magnetic order, of which none was calculated, may be lower.", "The gap in r²SCAN+U may be too narrow, but a U on Mo or W can also open a gap in a crystal that is really a metal.", "r²SCAN+U can choose the wrong magnetic order, or give one to a crystal that really has none."], "caution": "Some of these results are doubtful; see the notes after them.", "values": {"electronic_permittivity": 3.17, "refractive_index": 1.78, "principal_refractive_indices": [1.769, 1.769, 1.8], "birefringence": 0.031, "reflectance_below_the_gap": 0.079, "electronic_polarisability_Å3_per_formula_unit": 16.2, "electronic_permittivity_tensor": [[3.13, 0, 0], [0, 3.13, 0], [0, 0, 3.24]], "born_charges_e": [{"site": "La", "mean": 4.18, "tensor": [[3.96, 0, 0], [0, 3.96, 0], [0, 0, 4.63]]}, {"site": "Mo", "mean": 3.64, "tensor": [[3.21, 0, 0], [0, 3.21, 0], [0, 0, 4.51]]}, {"site": "P", "mean": 3.95, "tensor": [[4.42, 0, 0], [0, 4.42, 0], [0, 0, 3.0]]}, {"site": "O1", "mean": -1.8, "tensor": [[-1.73, 0, 0], [0, -1.73, 0], [0, 0, -1.93]]}, {"site": "O2", "mean": -2.02, "tensor": [[-2.66, 0.99, 0.66], [0.99, -1.52, -0.38], [0.55, -0.31, -1.88]]}]}, "structure": {"cell": {"a": 5.149, "c": 7.054}, "sites": [["La", "1a", 0, 0, 0], ["Mo", "1b", 0, 0, 0.5], ["P", "2d", "1/3", "2/3", 0.2252], ["O", "2d", "1/3", "2/3", 0.0093], ["O", "6i", 0.1702, 0.8298, 0.2941]], "relaxed_in": "r²SCAN+U (U = 2.7 eV on Mo)", "starting_structure": "a calculated one from the Alexandria database"}, "ground_state": {"method": "r²SCAN+U", "program": "dft", "energy_above_hull_meV_per_atom": 49, "magnetic_order": "antiferromagnetic"}, "notes_on_the_results": {"notes": ["The structure's stability wasn't tested in HSE06. In r²SCAN+U a vibration at Γ is imaginary, at 64i cm⁻¹."]}, "run_times": {"this_property": ["HSE06 single point (24 atoms, 9 k-points, spin-polarised): 21 s on 16 vCPUs (AMD EPYC).", "HSE06 DFPT permittivity and Born charges with their ground state (24 atoms, 9 k-points, spin-polarised): 9.2 min on 16 vCPUs (AMD EPYC).", "Together these used 2.6 vCPU-hours."]}}